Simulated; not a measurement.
{"material": "amorphous Ge₃₃Se₆₇", "family": "infrared chalcogenide glasses", "design": {"base": "Se", "second": "Ge", "second_percent": 33, "third": null, "third_percent": 0, "fourth": null, "fourth_percent": 0}, "nominal_atomic_percent": {"Ge": 33.0, "Se": 67.0}, "method": "A learned potential (a NEP) cooled 6 melts of about 100 atoms (starting temperature 1200 K) at 0.7 K/ps, under 0.3 GPa, and another, PET-MAD, annealed them. r²SCAN+rVV10 then relaxed each glass's atoms and volume at 0 K. The melts were cooled under a load, which was chosen to bring six trial glasses near their measured densities. So fast a quench leaves more disorder than a real glass has, and the composition may really crystallise or unmix. VASP then calculated the cells in r²SCAN+rVV10 at one k-point, without spin. A cell counts as relaxed if no force is over 0.15 eV/Å. A learned potential proposes how the ions follow a strain or a field, and directions in which it slides are pinned. That can leave one cell's modulus a fifth too high. The moduli are Voigt's averages, an upper bound. Neighbours are counted within 0.4 Å of the sum of their covalent radii but not across four-membered rings, and their means are over the atoms. The mean bond length averages each kind of bond's median. The formation energy is from the elements' crystals and molecules, whose runs had their own cutoff and k-meshes, with no correction. The electrons' responses are plain r²SCAN's. The spectrum is of independent electrons on a finer mesh, with the empty bands raised by HSE06's shift. Tauc's line is fitted where α is 100,000 to 400,000 per cm. The index is at 1550 nm, from that spectrum alone. The index leaves out the defects' absorption, below the Tauc gap or under 0.25 eV in r²SCAN. A nearly gapless cell's index can be a fifth from the others'.", "check_against_measurements": {"summary": "Against measurements on chalcogenide films and glasses, this method's mean error, and its root-mean-square error in a change, were: density 3% low and 4% (32 cases, and 1 with no value); Young's modulus 14% low and 20% (32 cases); index 7% high and 11% (18 cases); dielectric constant κ 4% high and 24% (8 cases, and 2 with no value); Tauc gap 22% low and 29% (27 cases). Over amorphous materials of all sorts, they were 1% high and 2% for 50 bond lengths, and 1% high and 13% for 53 coordination numbers. Between like materials the Tauc gap did no better than predicting no change. There were too few cases to judge dielectric constant κ. No formation energy or thermal conductivity was compared.", "properties": {"density": {"bar": "met", "least_change_taken_as_resolved": "10%"}, "Young's modulus": {"bar": "missed, with an error in a change of 20%, against a bar of 13% and 44% for predicting no change", "least_change_taken_as_resolved": "22%"}, "refractive index": {"bar": "missed, with an error in a change of 11%, against a bar of 3.5% and 22% for predicting no change", "least_change_taken_as_resolved": "13%"}, "mean bond length": {"bar": "missed, with an error in a change of 2.7% among films, against a bar of 2% and 22% for predicting no change", "least_change_taken_as_resolved": "4%"}, "mean coordination number": {"bar": "missed, with an error in a change of 13% (15% among films), against a bar of 10% and 69% for predicting no change", "least_change_taken_as_resolved": "17%"}}, "failed": {"Tauc gap, between like materials": "an error in a change of 29%, against a bar of 9% and 24% for predicting no change"}}, "remarks": ["Tauc's line is fitted to the cells' mean r²SCAN spectrum of independent electrons, raised by that much, where α is 100,000 to 400,000 cm⁻¹."], "density_g_per_cm3": {"mean": 4.083, "standard_error": 0.047, "cells": 6}, "youngs_modulus_gpa": {"mean": 15.166, "standard_error": 0.822, "cells": 6}, "refractive_index": {"mean": 2.484, "standard_error": 0.049, "cells": 4}, "static_dielectric_constant": {"mean": 8.451, "standard_error": 0.545, "cells": 4}, "tauc_gap_ev": {"mean": 1.39, "standard_error": 0.052, "cells": 4}, "mean_coordination": {"mean": 2.657, "standard_error": 0.003, "cells": 6}, "mean_bond_length_angstrom": {"mean": 2.381, "standard_error": 0.001, "cells": 6}, "formation_energy_ev_per_atom": {"mean": -0.191, "standard_error": 0.005, "cells": 6}, "reuss_lower_bound_on_youngs_modulus_gpa": 12.136, "neighbours": {"Ge": {"Ge": {"number": 0.051, "median_distance_angstrom": 2.493}, "Se": {"number": 3.838, "median_distance_angstrom": 2.381}}, "Se": {"Ge": {"number": 1.891, "median_distance_angstrom": 2.381}, "Se": {"number": 0.159, "median_distance_angstrom": 2.355}}}, "spectrum": {"note": "Near and below the gap it includes the defect states that so fast a quench leaves.", "photon_energy_ev": [0.4, 0.9, 1.4, 1.9, 2.4, 2.9, 3.4, 3.9, 4.4], "epsilon_2": [0.0, 0.0, 0.167, 0.727, 1.969, 3.66, 4.685, 4.991, 5.237]}, "notes_on_the_results": {"remarks": ["HSE06's highest filled and lowest empty levels at Γ, which may be a defect's, lie 1.17, 1.80, 1.08, 2.02 eV apart in the cells. It puts the six levels on each side of the gap 0.54 eV further apart, on average, than r²SCAN does.", "The cells' own indices are 2.593, 2.458, 2.518, 2.360, and those cells' mean density is 4.096 g/cm³."]}, "run_times": ["melt and quench on a learned NEP in LAMMPS, and an anneal on PET-MAD-S 1.6, 6 runs (100 atoms): 841 to 911 s each on 4 vCPUs (AMD EPYC).", "r²SCAN+rVV10 relaxation in VASP, 6 runs (100 atoms): 719 to 3,227 s each on 16 vCPUs (AMD EPYC, Intel Xeon).", "r²SCAN response to a field in VASP, 4 runs (100 atoms): 1,392 to 2,460 s each on 16 vCPUs (AMD EPYC).", "r²SCAN+rVV10 force constants in VASP, 4 runs (100 atoms): 354 to 859 s each on 16 vCPUs (AMD EPYC, Intel Xeon).", "r²SCAN+rVV10 elastic constants in VASP, 6 runs (100 atoms): 725 to 1,510 s each on 16 vCPUs (AMD EPYC, Intel Xeon).", "HSE06 levels in VASP, 4 runs (100 atoms): 120 to 255 s each on 16 vCPUs (AMD EPYC).", "r²SCAN optical spectrum in VASP, 4 runs (100 atoms): 504 to 810 s each on 16 vCPUs (AMD EPYC, Intel Xeon)."]}